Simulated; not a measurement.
{"material": "amorphous SiO₂/largely crystalline HfO₂ with an oxide layer of Ca, at 3.6×10¹⁴ cations/cm²", "family": "thinner and thicker dipole layers between amorphous silica and largely crystalline hafnia", "design": {"dopant": "Ca", "codopant": null, "share": 50, "cations": 4}, "added_cations_1e14_per_cm2": {"Ca": 3.63}, "method": "Learned potentials made this structure. NEP89 quenched the two films, and PET-MAD relaxed them, and then, with every mass set to 25 u, melted the middle of the stack at 5000 K, held it at 3200 K for 4.5 ps, cooled it to 1400 K in 9 ps and then to 100 K, and relaxed it. r²SCAN at 500 eV (PAW, Γ point, dipole correction) then relaxed it for up to 12 steps, towards 0.12 eV/Å. Atoms tagged 0 stayed where the potentials put them, and those tagged 2 moved as one body. The undoped stacks' and crystalline oxides' values were calculated beforehand in the DFT code, with the same PAW files. A threshold shift is the vacuum step of a blank, which is the same stack with a layer of HfO₂, less this stack's. The blank's layer has as many cations as this one. What HSE06 adds to the blank is taken from a blank with eight. No cell was tested for whether bonds still join the silica to the hafnia.", "check_against_measurements": "At this dose the method failed its check. With La, Al and Y, mean shifts from the blank were 0.165 V off, where predicting no shift gives 0.166, though the three came out in the measured order. From the stack with no layer, which wasn't the check's zero, they were 0.05 V off. The measured values were interpolated or scaled from other doses, and the other elements and quantities are unchecked at this one. No measured shift was compared for Ca.", "limits": "There is no silicon channel, gate metal or fixed charge, and the layer was put at the interface by hand. The potentials have no explicit long-range electrostatics. PET-MAD's energies favour large dipoles more than r²SCAN's do, so it probably exaggerates differences between layers. The slab's free faces can set its gap. The melt's height is fixed by an assumed volume for each oxide, which the added thickness mostly repeats.", "note": "This is one small glass. Its step scatters from glass to glass by 0.6 to 1.2 V, depending on the layer, so only the mean of many is a prediction. A state's shares are as the DFT code divides it among the atoms, and another division would give other shares.", "zero_of_the_shifts": "The blank only adds HfO₂ to HfO₂, which should shift nothing, yet its vacuum step lies 0.21 ± 0.05 V from that of the stack with no layer, for an unknown cause. So the zero of these shifts is unsure by about that much, and those from the blank were mostly more negative than the measured ones.", "threshold_shift_of_all_cells_V": {"mean": -0.455, "standard_error": 0.08, "cells": 128, "mean_from_the_stack_with_no_layer": -0.241}, "r2SCAN": {"vacuum_step_hafnia_less_silica_eV": -0.671, "slab_gap_eV": 3.658, "highest_filled_state_shares": {"O": 0.95, "Si": 0.0, "Hf": 0.05, "Ca": 0.0}, "lowest_empty_state_shares": {"O": 0.44, "Si": 0.03, "Hf": 0.53, "Ca": 0.01}, "threshold_shift_V": -0.74, "largest_force_left_eV_per_angstrom": 0.111, "dopants": {"Ca": {"effective_coordination_number": 4.97, "oxygen_bond_angstrom": 2.374, "share_of_its_oxygens_on_Si": 0.93, "share_of_its_oxygens_on_Hf": 0.21}}, "Si_O_Si_bridges": 38, "oxygens_on_one_Si": 20, "O_O_bonds": 0}, "structure_from_the_learned_potentials": {"cell_angstrom": [10.5, 10.5, 28.0], "elements": "O Si O Si O O Si Si O Si O Si O O O O Si O O O O Si Si O O O Si O O O O O Si O O O O Si O O O O Si O O Si Si Si O O O Si O O Si O O O O O O Si Si O O O O O Si Si Si Si O Hf O O Hf O O O Hf Hf O O O Hf O Hf O Hf O O Hf O O O O Hf O O O O O Hf Hf O O Hf Hf O O Hf Hf O Hf O O Hf O O O O O O O O Hf O Hf O Hf O O O O O O Hf O O O Hf Hf Hf Ca Ca O O O O Ca Ca", "tags": "00111000011111000101011110011001010101110110101111110011011000000000001111222222211212111121222212111111212122222222212111122221112212121111211111111111", "positions_angstrom": [[10.264, 2.8, 5.644], [2.263, 7.018, 7.189], [0.871, 8.595, 13.676], [3.974, 7.349, 16.187], [2.052, 7.352, 11.538], [3.798, 2.827, 8.434], [10.419, 5.594, 7.684], [8.931, 3.667, 6.153], [3.517, 6.931, 6.186], [1.707, 8.783, 12.233], [4.918, 0.141, 10.955], [5.58, 6.196, 11.48], [10.393, 0.826, 14.017], [7.465, 0.663, 10.257], [2.628, 7.058, 8.769], [5.298, 7.05, 8.009], [6.586, 6.3, 8.602], [6.522, 2.812, 11.281], [7.691, 7.498, 8.667], [8.857, 7.25, 10.89], [1.378, 5.684, 7.006], [7.868, 2.039, 10.986], [4.116, 0.465, 12.337], [6.688, 7.034, 12.432], [0.136, 1.199, 10.437], [4.754, 1.205, 6.492], [3.985, 2.627, 6.829], [9.373, 3.137, 14.54], [2.852, 6.17, 16.463], [5.816, 10.239, 8.463], [1.142, 0.468, 6.274], [2.935, 9.828, 12.473], [9.658, 3.0, 8.714], [3.633, 2.013, 12.174], [2.437, 2.69, 6.281], [2.097, 0.428, 16.694], [10.167, 6.987, 8.461], [7.677, 8.11, 11.619], [4.396, 7.077, 10.811], [6.848, 4.954, 14.783], [7.506, 3.908, 5.367], [0.584, 9.37, 11.279], [6.18, 10.213, 10.036], [3.308, 9.922, 7.585], [8.824, 2.922, 10.057], [5.055, 7.336, 6.422], [0.116, 10.199, 9.972], [9.096, 7.782, 9.357], [6.346, 5.653, 10.086], [5.156, 0.31, 13.659], [9.289, 9.374, 9.46], [6.172, 0.138, 14.979], [1.452, 8.335, 6.681], [1.031, 9.946, 8.681], [2.897, 6.567, 10.342], [5.0, 4.926, 12.225], [5.306, 8.948, 6.199], [2.718, 4.964, 10.576], [6.627, 8.761, 10.59], [5.923, 6.235, 5.557], [10.247, 4.506, 8.867], [1.723, 9.815, 7.259], [6.281, 4.722, 6.128], [6.855, 5.044, 7.617], [4.933, 3.802, 6.2], [8.547, 2.899, 7.536], [9.44, 5.187, 6.463], [0.447, 2.175, 8.129], [0.943, 2.064, 6.56], [4.836, 10.209, 7.157], [5.304, 4.962, 15.391], [9.974, 2.277, 13.224], [7.193, 9.292, 14.909], [9.431, 9.334, 14.153], [0.489, 6.342, 22.57], [0.484, 8.784, 22.631], [9.238, 2.396, 22.209], [2.234, 6.391, 20.611], [3.984, 6.341, 22.568], [2.236, 1.144, 20.627], [2.235, 7.637, 22.2], [7.92, 2.766, 16.36], [4.781, 7.68, 17.531], [9.235, 9.116, 20.818], [7.021, 1.555, 14.927], [5.738, 2.396, 22.209], [4.079, 10.379, 18.974], [5.836, 0.693, 18.336], [9.355, 7.95, 18.288], [2.129, 6.144, 18.445], [5.732, 6.395, 20.61], [5.062, 6.657, 15.122], [0.488, 4.979, 21.093], [2.236, 3.862, 20.812], [7.486, 8.784, 22.633], [0.486, 3.541, 22.628], [7.454, 10.201, 18.834], [9.235, 7.64, 22.201], [5.443, 4.759, 16.966], [1.882, 8.056, 17.981], [7.481, 5.22, 19.013], [5.496, 0.071, 16.449], [0.272, 6.221, 16.73], [9.193, 6.008, 18.281], [3.986, 10.23, 21.109], [6.64, 2.367, 17.749], [9.238, 6.392, 20.614], [0.08, 4.55, 15.479], [7.487, 10.232, 21.111], [5.737, 3.866, 20.814], [7.487, 1.099, 22.586], [2.236, 2.394, 22.209], [0.486, 10.231, 21.11], [9.24, 3.862, 20.81], [7.489, 4.978, 21.091], [0.489, 1.097, 22.586], [3.984, 8.782, 22.629], [0.507, 1.234, 15.948], [3.987, 1.096, 22.585], [3.058, 8.404, 15.408], [3.906, 5.359, 18.983], [0.472, 5.181, 18.986], [1.202, 3.089, 16.008], [5.737, 9.12, 20.822], [7.489, 3.541, 22.624], [5.736, 1.148, 20.627], [5.735, 7.638, 22.2], [9.164, 7.392, 14.665], [7.266, 7.061, 15.099], [8.657, 1.847, 12.399], [3.986, 4.978, 21.092], [2.235, 9.117, 20.818], [9.273, 1.405, 16.974], [9.237, 1.143, 20.628], [10.145, 9.607, 16.11], [7.484, 6.344, 22.564], [8.355, 9.221, 12.533], [2.276, 9.928, 18.33], [0.435, 10.36, 18.951], [1.218, 5.78, 14.32], [3.985, 3.539, 22.625], [9.278, 9.816, 18.034], [1.267, 7.418, 15.431], [5.756, 6.084, 18.399], [2.738, 4.377, 13.033], [5.854, 2.986, 13.326], [4.3, 3.998, 14.657], [0.73, 3.066, 12.64], [9.002, 4.409, 16.818], [7.36, 6.815, 16.976], [4.881, 3.664, 10.122], [1.776, 2.65, 10.406]]}, "structure_after_r2SCAN": {"cell_angstrom": [10.5, 10.5, 28.0], "elements": "O Si O Si O O Si Si O Si O Si O O O O Si O O O O Si Si O O O Si O O O O O Si O O O O Si O O O O Si O O Si Si Si O O O Si O O Si O O O O O O Si Si O O O O O Si Si Si Si O Hf O O Hf O O O Hf Hf O O O Hf O Hf O Hf O O Hf O O O O Hf O O O O O Hf Hf O O Hf Hf O O Hf Hf O Hf O O Hf O O O O O O O O Hf O Hf O Hf O O O O O O Hf O O O Hf Hf Hf Ca Ca O O O O Ca Ca", "tags": "00111000011111000101011110011001010101110110101111110011011000000000001111222222211212111121222212111111212122222222212111122221112212121111211111111111", "positions_angstrom": [[10.264, 2.8, 5.644], [2.263, 7.018, 7.189], [0.792, 8.642, 13.615], [3.891, 7.38, 16.051], [2.015, 7.388, 11.515], [3.798, 2.827, 8.434], [10.419, 5.594, 7.684], [8.931, 3.667, 6.153], [3.517, 6.931, 6.186], [1.647, 8.819, 12.193], [4.877, 0.151, 10.914], [5.562, 6.215, 11.472], [10.35, 0.886, 13.963], [7.447, 0.667, 10.25], [2.628, 7.058, 8.769], [5.298, 7.05, 8.009], [6.586, 6.3, 8.602], [6.452, 2.809, 11.231], [7.691, 7.498, 8.667], [8.846, 7.288, 10.886], [1.378, 5.684, 7.006], [7.819, 2.068, 10.947], [4.052, 0.5, 12.27], [6.672, 7.059, 12.421], [0.044, 1.228, 10.377], [4.754, 1.205, 6.492], [3.985, 2.627, 6.829], [9.297, 3.192, 14.463], [2.761, 6.213, 16.349], [5.816, 10.239, 8.463], [1.142, 0.468, 6.274], [2.872, 9.868, 12.416], [9.658, 3.0, 8.714], [3.556, 2.041, 12.073], [2.437, 2.69, 6.281], [1.986, 0.463, 16.606], [10.167, 6.987, 8.461], [7.647, 8.142, 11.593], [4.372, 7.094, 10.816], [6.76, 4.934, 14.717], [7.506, 3.908, 5.367], [0.529, 9.407, 11.237], [6.159, 10.227, 10.03], [3.308, 9.922, 7.585], [8.766, 2.973, 10.03], [5.055, 7.336, 6.422], [0.066, 10.222, 9.926], [9.094, 7.791, 9.346], [6.335, 5.674, 10.088], [5.078, 0.379, 13.592], [9.262, 9.385, 9.398], [6.091, 0.17, 14.909], [1.452, 8.335, 6.681], [1.031, 9.946, 8.681], [2.875, 6.588, 10.343], [4.977, 4.949, 12.212], [5.306, 8.948, 6.199], [2.693, 4.991, 10.579], [6.583, 8.763, 10.563], [5.923, 6.235, 5.557], [10.247, 4.506, 8.867], [1.723, 9.815, 7.259], [6.281, 4.722, 6.128], [6.855, 5.044, 7.617], [4.933, 3.802, 6.2], [8.547, 2.899, 7.536], [9.44, 5.187, 6.463], [0.447, 2.175, 8.129], [0.943, 2.064, 6.56], [4.836, 10.209, 7.157], [5.208, 4.974, 15.301], [9.913, 2.32, 13.172], [7.083, 9.321, 14.822], [9.364, 9.388, 14.101], [0.333, 6.398, 22.444], [0.328, 8.84, 22.506], [9.082, 2.452, 22.083], [2.079, 6.447, 20.486], [3.828, 6.397, 22.443], [2.08, 1.2, 20.502], [2.079, 7.693, 22.075], [7.816, 2.822, 16.294], [4.687, 7.734, 17.393], [9.079, 9.172, 20.693], [6.958, 1.576, 14.865], [5.582, 2.452, 22.084], [3.935, 10.427, 18.863], [5.685, 0.764, 18.238], [9.2, 8.022, 18.148], [1.987, 6.173, 18.314], [5.576, 6.451, 20.485], [4.97, 6.658, 14.993], [0.332, 5.034, 20.968], [2.08, 3.918, 20.686], [7.331, 8.84, 22.508], [0.33, 3.596, 22.502], [7.282, 10.249, 18.724], [9.08, 7.696, 22.076], [5.306, 4.802, 16.88], [1.774, 8.093, 17.832], [7.343, 5.276, 18.894], [5.38, 0.12, 16.357], [0.186, 6.268, 16.656], [9.057, 6.078, 18.178], [3.83, 10.286, 20.984], [6.516, 2.424, 17.651], [9.083, 6.448, 20.489], [-0.02, 4.608, 15.403], [7.331, 10.288, 20.986], [5.582, 3.922, 20.689], [7.331, 1.154, 22.461], [2.08, 2.45, 22.084], [0.33, 10.286, 20.984], [9.084, 3.918, 20.684], [7.333, 5.034, 20.965], [0.333, 1.153, 22.46], [3.828, 8.838, 22.504], [0.417, 1.312, 15.897], [3.831, 1.152, 22.459], [2.982, 8.433, 15.261], [3.763, 5.415, 18.865], [0.327, 5.226, 18.877], [1.107, 3.166, 15.962], [5.581, 9.176, 20.696], [7.334, 3.597, 22.498], [5.581, 1.204, 20.502], [5.579, 7.694, 22.075], [9.088, 7.442, 14.594], [7.183, 7.07, 14.983], [8.599, 1.881, 12.358], [3.83, 5.034, 20.967], [2.079, 9.172, 20.693], [9.172, 1.478, 16.917], [9.081, 1.199, 20.503], [10.013, 9.692, 16.041], [7.328, 6.399, 22.439], [8.295, 9.29, 12.475], [2.138, 9.957, 18.237], [0.299, 10.385, 18.846], [1.121, 5.822, 14.244], [3.829, 3.595, 22.5], [9.126, 9.895, 17.95], [1.18, 7.466, 15.359], [5.62, 6.138, 18.288], [2.662, 4.459, 12.998], [5.785, 2.983, 13.28], [4.21, 3.99, 14.583], [0.669, 3.102, 12.573], [8.892, 4.478, 16.724], [7.24, 6.844, 16.855], [4.81, 3.691, 10.125], [1.735, 2.646, 10.443]]}, "run_times": ["melt and quench of 2 cells with the learned potential PET-MAD, 64 runs (152 atoms): 1,801 to 5,402 s each on 4 vCPUs (AMD EPYC, Intel Xeon).", "r²SCAN relaxation, 128 runs (152 atoms): 85 to 883 s each on 16 vCPUs (AMD EPYC, Intel Xeon).", "HSE06 single point, 4 runs (152 atoms): 352 to 643 s each on 16 vCPUs (AMD EPYC, Intel Xeon)."]}